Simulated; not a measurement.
{"formula": "Ba3ZnPu2O9", "space_group": "P-3m1", "property": "magnetic ordering temperature, exchange couplings and magnons", "method": {"name": "r²SCAN+U (U = 1 eV on Pu) fit to collinear orders' energies, with a classical Monte Carlo", "program": "The DFT code and UppASD 6.0.2", "known_error": "Our tests had too few crystals with such spins to give its error."}, "notes": ["The couplings are from the energies of collinear orders, with the relaxed crystal held. 13 runs were made, in cells of up to 30 atoms. The k-meshes have 18 to 36 points. The order's distortion, which is averaged out of the structure, is left out of these runs too. It lowers the calculated order, so the model can understate that order's stability and its ordering temperature.", "The Curie–Weiss temperature is much rougher than an ordering temperature, and can have the wrong sign where couplings compete.", "With the same couplings, quantum spins S would have mean-field and Curie–Weiss temperatures (S + 1)/S times as large as these classical ones.", "With a U the couplings and magnons may still be too strong. Classical spins order too low, which can hide that in the temperature.", "The remaining notes are on the crystal's structure and ground state.", "r²SCAN+U can choose the wrong magnetic order, or give one to a crystal that really has none."], "caution": "The crystal's structure or ground state is in some doubt; see the notes after the results.", "structure": {"cell": {"a": 5.996, "c": 7.41}, "sites": [["Ba", "1a", 0, 0, 0], ["Ba", "2d", "1/3", "2/3", 0.3491], ["Zn", "1b", 0, 0, 0.5], ["Pu", "2d", "1/3", "2/3", 0.8246], ["O", "3e", 0.5, 0, 0], ["O", "6i", 0.1673, 0.8327, 0.666]], "relaxed_in": "r²SCAN+U (U = 1 eV on Pu)", "starting_structure": "a calculated one from the Alexandria database"}, "values": {"neel_temperature_K": null}, "ground_state": {"method": "r²SCAN+U", "program": "dft", "energy_above_hull_meV_per_atom": 7, "magnetic_order": "antiferromagnetic"}, "notes_on_the_results": {"notes": ["Because of the f moments of Pu, none of the figures below is given as a value.", "They are fitted to E = −Σ J e·e over pairs of unit vectors, so a positive J favours parallel spins. There are 6 couplings, out to 8.4 Å, which take in those of longer bonds. Of the couplings, 2 are too small to tell from none, and taken as none. The fit misses the energies by 0.02 meV per spin, where those energies span 22 meV per spin. The spins are Pu 3.0 μB, by the orders' net moments. Spin–orbit coupling is left out, and the functional describes the f moments of Pu badly, so what follows may be far from the truth.", "The chief couplings in meV, each with the first atom's number of such neighbours and how their spins lie: Pu–Pu −6.89 (3 at 4.33 Å, opposed), −0.42 (3 at 5.93 Å, opposed), −0.20 (6 at 6.00 Å, parallel), −0.06 (3 at 8.43 Å, opposed).", "All of one atom's couplings add up to: Pu +20.9 meV. In such a sum each counts as positive where it favours this order. In the model, parallel spins lie 22 meV per spin above this order, with the structure held.", "In the model this order is stable against every small turn, so no spiral, canting or other order lies lower.", "In a classical Monte Carlo (UppASD) it orders at 44 K, against 81 K in mean field. The Curie–Weiss temperature is −90 K for these classical spins.", "Magnons, by UppASD's linear spin-wave theory without anisotropy: their band is 14 meV wide, and long waves travel at 5.1 km/s in the fastest direction and 4.1 in the slowest.", "The remaining notes are on the crystal's structure and ground state.", "The ground state's moments on plutonium are the spins alone, without the orbital moments that spin–orbit coupling brings. The real moments on plutonium, and their order, may be quite different, or they may vanish.", "An order of the f orbitals shifts atoms by up to 0.10 Å, which is averaged out in the structure that is given."]}, "run_times": {"this_property": ["r²SCAN+U single point, 6 runs (36 k-points, spin-polarised): from 78 s (15 atoms) to 7.8 min (30 atoms) on 4 vCPUs (Intel Xeon), summing to 22 min.", "r²SCAN+U single point, 7 runs (30 atoms, spin-polarised): from 44 s to 2.5 min (both of those: 18 k-points) on 16 vCPUs, summing to 11 min.", "UppASD, classical Heisenberg Monte Carlo temperature scan with the model's ground state and spin waves (2 spins and 15 couplings per cell, supercells of some thousands of spins): 25 s on 16 vCPUs (AMD EPYC).", "Together these used 4.5 vCPU-hours."]}}